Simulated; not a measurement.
{"formula": "BaSnO3", "space_group": "Pm-3m", "property": "sound speeds, the Debye temperature, and rough estimates of the thermal conductivity", "method": {"name": "Christoffel's equation for sound, starting from the crystal as relaxed in AM05", "program": "VASP 6.6.1", "run_in": "AM05", "by_quantity": ["Debye temperature, longitudinal speed of sound, transverse speed of sound: AM05, from the elastic constants"], "in_general": "The elastic constants, from strained cells in the ground state's own method, give the speeds and the Debye temperature. Cahill's model gives the conductivity of a glass, and Slack's formula a rough one for the crystal, with no scattering calculated and the anharmonicity guessed from Poisson's ratio. In our test on 51 measured crystals, with r²SCAN's elastic constants, Slack's was typically off by a factor of 2.6, either way. The ground state's own program gives the stresses. Our own scripts fit the elastic constants to them, and apply the published formulas."}, "values": {"longitudinal_sound_speed_of_a_polycrystal_in_km/s": 6.18, "shear_sound_speed_of_a_polycrystal_in_km/s": 3.64, "Debye_mean_of_the_sound_speeds_in_km/s": 4.04, "highest_sound_speed_in_any_direction_in_km/s": 6.2, "lowest_sound_speed_in_any_direction_in_km/s": 3.63, "acoustic_impedance_of_a_polycrystal_in_MRayl": 44.4, "Debye_temperature_from_the_elastic_constants_in_K": 498, "least_lattice_thermal_conductivity_at_300_K_by_Cahill's_model_in_W/(m_K)": 1.1, "lattice_thermal_conductivity_at_300_K_by_Slack's_formula_in_W/(m_K)": 32.9}, "structure": {"cell": {"a": 4.127}, "sites": [["Ba", "1a", 0, 0, 0], ["Sn", "1b", 0.5, 0.5, 0.5], ["O", "3c", 0, 0.5, 0.5]], "relaxed_in": "AM05", "starting_structure": "a measured one from the Crystallography Open Database"}, "notes_on_the_results": {"notes": ["Sound, from the elastic constants by VASP's AM05: in a polycrystal 6.18 km/s lengthwise and 3.64 in shear, from a bulk modulus of 147 GPa, a shear modulus of 95.4 GPa and a density of 7.18 g/cm³. Its acoustic impedance is 44.4 MRayl.", "The three waves' speeds in km/s are 6.20, 3.63 and 3.63 along a. Over all directions they range from 3.63 to 6.20.", "Debye temperature: 498 K, from a mean speed of 4.04 km/s, which is over the single crystal's directions and weights the slowest waves most.", "Cahill's model gives 1.10 W/(m K) at 300 K for the conductivity that its lattice would have as a glass, which is roughly the least that it could have.", "Slack's formula gives 33 W/(m K) at 300 K, for 5 atoms in the primitive cell and a Grüneisen parameter of 1.42, which is only guessed from Poisson's ratio, 0.23. No scattering of phonons was calculated."]}, "run_times": {"this_calculation": ["The learned potential PET-OMat, finite-difference Hessian to precondition DFT's relaxation, 2 runs (5 atoms): 1 s each on 4 vCPUs (AMD EPYC).", "VASP, AM05 relaxation in a fixed cell for the elastic constants, 2 runs (5 atoms, 686 k-points, 1 step): 38 to 39 s each on 16 vCPUs (AMD EPYC).", "Together these used 21 vCPU-minutes."]}}